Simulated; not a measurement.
{"formula": "K2BaAm2O7", "space_group": "I4/mmm", "property": "effective masses", "method": {"name": "r²SCAN without spin–orbit coupling or phonons, as the bare bands' conductivity masses, averaged over each edge's carriers at 300 K", "program": "The DFT code and BoltzTraP2 26.3.1"}, "notes": ["A carrier's mass is the harmonic mean over directions.", "The distance to the next band is the least at one k-point, among the states within 0.1 eV of the edge.", "The masses are averaged over magnetic domains.", "The moments are held in their order, which a real crystal may have lost at 300 K. Another order, even of nearly the same energy, can halve or double a heavy mass.", "Values are capped at 50 mₑ. A heavier mass is only rough, and the interpolation's noise can make it far too light.", "In reality an actinide's 5f bands are much changed by spin–orbit coupling and by correlation, which are left out, so the figures for any edge that is made of them are only a rough guide.", "The remaining notes are on the crystal's structure and ground state.", "Nearly all the compounds of Am from which the hull is built are copies of like elements' compounds, so a missing competing phase is likelier than usual.", "A partly filled 5f shell has several states in r²SCAN, and a calculation can end in one that is up to 0.1 eV per atom above the lowest, with another gap and another ranking of the magnetic orders. In our tests against measurement, r²SCAN bound trivalent americium too weakly, by about 0.8 eV for each Am atom, and tetravalent by 0.4. So it can make americium divalent where it really isn't.", "r²SCAN puts the filled 5f levels of americium too high and the empty ones too low, so the real gap may be much wider than r²SCAN's, as it was by 1.5 to 2 eV in our tests of three dioxides.", "With spin–orbit coupling a gap in r²SCAN is usually too narrow, so it needn't be nearer the real one than the gap without.", "r²SCAN can choose the wrong magnetic order, or give one to a crystal that really has none."], "caution": "Some of these results are doubtful; see the notes after them.", "values": {"electron_mass_mₑ": 4.2, "electron_masses_by_direction_mₑ": {"in the ab plane": 2.8, "along c": "over 50"}, "electron_density_of_states_mass_mₑ": 24, "effective_density_of_conduction_states_at_300_K_per_cm3": 2.9e+21, "distance_to_the_next_conduction_band_of_its_spin_eV": 0.0, "hole_mass_mₑ": 7.8, "hole_masses_by_direction_mₑ": {"in the ab plane": 5.7, "along c": 31}, "hole_density_of_states_mass_mₑ": 10, "effective_density_of_valence_states_at_300_K_per_cm3": 8.2e+20, "distance_to_the_next_valence_band_of_its_spin_eV": 0.0}, "structure": {"cell": {"a": 4.316, "c": 21.845}, "sites": [["K", "4e", 0, 0, 0.1908], ["Ba", "2a", 0, 0, 0], ["Am", "4e", 0, 0, 0.4014], ["O", "2b", 0, 0, 0.5], ["O", "4e", 0, 0, 0.3118], ["O", "8g", 0, 0.5, 0.0912]], "relaxed_in": "r²SCAN", "starting_structure": "a guess, made by putting other elements into another crystal's structure, with its cell estimated from like compounds, by learned potentials and a fit to DFT's volumes"}, "ground_state": {"method": "r²SCAN", "program": "dft", "energy_above_hull_meV_per_atom": 0, "magnetic_order": "antiferromagnetic"}, "notes_on_the_results": {"notes": ["Electrons: 2.79 mₑ in the ab plane and 760 along c, with a harmonic mean of 4.18. Their density-of-states mass, with all bands and valleys, is 23.8 mₑ. Two bands of one spin meet at the edge, to within 5 meV.", "The gap of these bands, 1.23 eV, is well under HSE06's, 2.90, so their edges may be other states than the real ones, or have other shapes.", "The magnetic cell is twice as large as the crystal's primitive cell. That folds the bands, so the next band can be the same one, brought from another wavevector.", "The remaining notes are on the crystal's structure and ground state.", "The ground state's moments on americium are the spins alone, without the orbital moments that spin–orbit coupling brings. The real moments on americium, and their order, may be quite different, or they may vanish."], "on_the_method": {"known_error": "We have no test on magnets or on bands as narrow as its electrons' and holes', whose masses depend strongly on the functional, and whose real carriers often hop as small polarons."}}, "run_times": {"this_property": ["r²SCAN single point with band energies, 7 runs (24 atoms, 100 k-points, spin-polarised): from 77 s (bands at 261 k-points) to 4.1 min (bands at 320 k-points) on 16 vCPUs, summing to 13 min.", "BoltzTraP2, band interpolation and Boltzmann transport (24 atoms, 26 bands, 463 irreducible k-points): 14 s on 4 vCPUs (AMD EPYC).", "Together these used 3.6 vCPU-hours."]}}